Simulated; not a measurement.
{"formula": "Ca2CoRu3Ge4", "space_group": "P-4m2", "property": "orbital make-up of the electronic states", "method": {"name": "r²SCAN, with Löwdin's projections of the states", "program": "our DFT code", "known_error": "In our tests on 61 crystals, our DFT code and VASP agreed within 0.05 eV on a centre and 1 point on a share nine times in ten, but another choice of orbitals often changes a share by 10 to 60% of itself, and typically moves a centre by 0.1 eV, or by 0.3 for an early metal's d and 0.7 for a metal's p."}, "notes": ["Our DFT code projects the states on free atoms' orbitals, made orthogonal by Löwdin's method, and our own script averages over energy, so counts and shares are approximate.", "A shell's centre is the mean energy of the middle 80% of its filled states, over all its element's atoms, and its marks are the means around their 10% and 90% points. Its count includes its share of the bonds, so a formally empty shell has one too.", "Energies are from the Fermi level, and states are counted down to −12 eV, or −17 for Ge 4s and Ge 4p. A shell may have gaps between its marks, so its centre is a mean and needn't be a level. Weight in a distant band can pull a mark far out, and the centre too.", "Densities of states are of both spins, and are converged to about 5%, except beside narrow peaks and in dips. Those at the Fermi level are averaged over about 0.1 eV, so beside a steep edge they take in its tail.", "The rest of the states lies in shells that aren't named, such as most elements' outer s, or in no orbital, as between the atoms. Most metals' empty p shells aren't projected on, so their neighbours' counts and shares take in part of that weight.", "The empty d shell of Ca is projected on for the shares, and not for the counts.", "The d shell of Ca is wide enough to take in part of the neighbours' states, so its weight at the Fermi level can be too high.", "The remaining notes are on the crystal's structure and ground state.", "r²SCAN puts the magnetic metals Cr, Fe and Co too low in energy beside many of their compounds, so one that has been made can seem unstable, most of all where that element is among its competing phases."], "caution": "The crystal's structure or ground state is in some doubt; see the notes after the results.", "structure": {"cell": {"a": 4.161, "c": 10.157}, "sites": [["Ca", "2g", 0, 0.5, 0.2486], ["Co", "1a", 0, 0, 0], ["Ru", "1b", 0.5, 0.5, 0], ["Ru", "1c", 0.5, 0.5, 0.5], ["Ru", "1d", 0, 0, 0.5], ["Ge", "2g", 0, 0.5, 0.6214], ["Ge", "2g", 0, 0.5, 0.8839]], "relaxed_in": "r²SCAN", "starting_structure": "a calculated one, made by putting other elements into a structure from the Materials Project or the Crystallography Open Database and relaxing it with the learned potential PET-OMat"}, "values": {"filled_shells": {"Co 3d": {"electrons_per_atom": 8.0, "centre_eV": -1.55, "lower_mark_eV": -3.2, "upper_mark_eV": -0.6}, "Ru 4d": {"electrons_per_atom": 7.6, "centre_eV": -2.25, "lower_mark_eV": -4.7, "upper_mark_eV": -0.6}, "Ge 4s": {"electrons_per_atom": 1.4, "centre_eV": -9.15, "lower_mark_eV": -10.4, "upper_mark_eV": -5.1}, "Ge 4p": {"electrons_per_atom": 3.0, "centre_eV": -3.34, "lower_mark_eV": -5.6, "upper_mark_eV": -1.3}}, "states_at_the_fermi_level_per_eV_per_atom": 0.57, "mean_states_per_eV_per_atom_in_ranges_from_the_fermi_level": {"−1.5 to 0 eV": 0.96, "−0.3 to 0 eV": 0.54, "0 to 0.3 eV": 0.51, "0 to 1.5 eV": 0.45}, "shares_at_the_fermi_level_percent": {"Ru 4d": 51, "Ge 4p": 15, "Co 3d": 13, "Ca 3d": 12, "Ge 4s": 4, "the rest": 6}, "states_at_the_fermi_level_per_eV_per_atom_of_its_element": {"Ca 3d": 0.33, "Co 3d": 0.75, "Ru 4d": 0.95, "Ge 4s": 0.058, "Ge 4p": 0.21}}, "ground_state": {"method": "r²SCAN", "program": "our DFT code", "energy_above_hull_meV_per_atom": 15, "magnetic_order": "antiferromagnetic"}, "notes_on_the_results": {"notes": ["Within 1.5 eV of the Fermi level the density of states, per eV and atom and averaged over about 0.1 eV, is highest (1.23) at −1.15 eV. Within 1.5 eV of the Fermi level it is lowest (0.35) at +0.50 eV.", "The remaining notes are on the crystal's structure and ground state.", "Only some starts reach its moments, and DFT often gives such a metal moments that the real one lacks, so this one's may not be real."]}, "run_times": {"this_property": ["Our DFT code, r²SCAN single point with density of states, 2 runs (20 atoms, 180 k-points, 896-point k-mesh for the density of states, spin-polarised): 3.4 to 3.9 min each on 16 vCPUs (AMD EPYC).", "Of these, the runs added for the analysis of the shells (methods run: r²SCAN) used 54 vCPU-minutes.", "Of these, the runs added for the analysis of the Fermi level (methods run: r²SCAN) used 62 vCPU-minutes.", "A calculation may also rest on runs that weren't added for it."]}}